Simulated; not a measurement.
{"formula": "CrP2O7", "space_group": "P2_1/c", "property": "electric field gradients and quadrupole couplings", "method": {"name": "r²SCAN+U (U = 1 eV on Cr)", "program": "dft", "known_error": "In our tests on 74 crystals, none a known magnet or with a U, 83 quadrupole couplings lay typically 10% from the measured ones, but small ones can be far off, and in four salts with nearly degenerate d orbitals Fe's Mössbauer splittings were mostly 1.6 to 3 times too large."}, "notes": ["The gradients are for atoms at rest. Vzz is the tensor's principal value of largest size. A coupling is the size of eQVzz/h, for the isotope's tabulated quadrupole moment Q (Stone, IAEA, INDC(NDS)-0833, 2021). A site's number counts its element's sites in the structure's order.", "The gradients are those of the magnetic state, whose order, uneven filling of the orbitals or slight distortion can give a site a gradient or an asymmetry that the structure's symmetry forbids. Where it makes a site's atoms differ, the largest is given. An NQR line leaves out the hyperfine field of that order, which would split it.", "The remaining notes are on the crystal's structure and ground state.", "r²SCAN+U can choose the wrong magnetic order, or give one to a crystal that really has none."], "caution": "The crystal's structure or ground state is in some doubt; see the notes after the results.", "values": {"sites": {"Cr": {"Vzz_1e21_V_per_m2": 8.7, "asymmetry": 0.13, "isotope": "53Cr", "quadrupole_coupling_size_MHz": 31.5, "highest_NQR_line_MHz": 15.8}, "P1": {"Vzz_1e21_V_per_m2": 4.84, "asymmetry": 0.02}, "P2": {"Vzz_1e21_V_per_m2": 4.74, "asymmetry": 0.13}, "O1": {"Vzz_1e21_V_per_m2": 9.91, "asymmetry": 0.29, "Vzz_axis": "at 14° to its shortest bond (to P)", "isotope": "17O", "quadrupole_coupling_size_MHz": 6.13, "highest_NQR_line_MHz": 1.81}, "O2": {"Vzz_1e21_V_per_m2": 10.2, "asymmetry": 0.29, "Vzz_axis": "at 14° to its shortest bond (to P)", "isotope": "17O", "quadrupole_coupling_size_MHz": 6.31, "highest_NQR_line_MHz": 1.86}, "O3": {"Vzz_1e21_V_per_m2": 10.4, "asymmetry": 0.15, "Vzz_axis": "at 12° to its shortest bond (to P)", "isotope": "17O", "quadrupole_coupling_size_MHz": 6.46, "highest_NQR_line_MHz": 1.93}, "O4": {"Vzz_1e21_V_per_m2": 10.0, "asymmetry": 0.29, "Vzz_axis": "at 14° to its shortest bond (to P)", "isotope": "17O", "quadrupole_coupling_size_MHz": 6.2, "highest_NQR_line_MHz": 1.83}, "O5": {"Vzz_1e21_V_per_m2": 10.0, "asymmetry": 0.22, "Vzz_axis": "at 14° to its shortest bond (to P)", "isotope": "17O", "quadrupole_coupling_size_MHz": 6.21, "highest_NQR_line_MHz": 1.84}, "O6": {"Vzz_1e21_V_per_m2": 15.3, "asymmetry": 0.08, "Vzz_axis": "towards a neighbouring P", "isotope": "17O", "quadrupole_coupling_size_MHz": 9.44, "highest_NQR_line_MHz": 2.83}, "O7": {"Vzz_1e21_V_per_m2": 10.3, "asymmetry": 0.07, "Vzz_axis": "at 12° to its shortest bond (to P)", "isotope": "17O", "quadrupole_coupling_size_MHz": 6.36, "highest_NQR_line_MHz": 1.91}}}, "structure": {"cell": {"a": 8.388, "b": 4.864, "c": 13.454, "beta": 114.42}, "sites": [["Cr", "4e", 0.2434, 0.252, 0.4881], ["P", "4e", 0.1719, 0.7475, 0.6188], ["P", "4e", 0.3395, 0.7487, 0.8717], ["O", "4e", -0.0086, 0.6466, 0.1003], ["O", "4e", 0.168, 0.0501, 0.0836], ["O", "4e", 0.2705, 0.5681, 0.0725], ["O", "4e", 0.2156, 0.5654, 0.3974], ["O", "4e", 0.3243, 0.0521, 0.3966], ["O", "4e", 0.2884, 0.7381, 0.2453], ["O", "4e", 0.4739, 0.1426, 0.0792]], "relaxed_in": "r²SCAN+U (U = 1 eV on Cr)", "starting_structure": "a calculated one from the Materials Project"}, "ground_state": {"method": "r²SCAN+U", "program": "dft", "energy_above_hull_meV_per_atom": 30, "magnetic_order": "ferromagnetic", "kind_of_order_is_decided_in_this_method": false}, "notes_on_the_results": {"notes": ["By Löwdin's projections, O3's p orbital along the axis of Vzz holds 1.53 electrons, and the two across it 1.76 each on average; O6's p orbital along the axis of Vzz holds 1.48 electrons, and the two across it 1.83 each on average; O7's p orbital along the axis of Vzz holds 1.53 electrons, and the two across it 1.75 each on average. These counts move charge from anions to cations, so they compare only between sites with like neighbours, and to about 0.03 electron. In our tests such counts followed large changes of a gradient, but not always those of about 10%.", "The remaining notes are on the crystal's structure and ground state.", "The crystal's relaxation moved far from the starting structure.", "Another structure of this formula, one from the Materials Project in space group P2_1, lies 6 meV per atom below the crystal.", "The magnetic order is undecided, since the lowest states are too close to rank with confidence.", "The gap depends on the order: in r²SCAN+U and on the same k-points, another state, with opposed spins and no net moment, has a gap that is 0.11 eV wider.", "The electrons with a U may settle in several states, and this is the lowest that a search found in this cell.", "In our tests on oxides of tetravalent or pentavalent Cr, so narrow a gap in r²SCAN with a U was typically a quarter of HSE06's. So it may be several times too narrow, though the only one that we could set against measurement was too wide."]}, "run_times": {"this_property": ["r²SCAN+U single point with electric field gradients (40 atoms, 96 k-points, spin-polarised): 5.0 min on 16 vCPUs (Intel Xeon).", "r²SCAN+U single point (40 atoms, 96 k-points, spin-polarised): 4.4 min on 16 vCPUs (Intel Xeon).", "Together these used 2.5 vCPU-hours."]}}